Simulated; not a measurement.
{"formula": "Ti3Mn2Pt", "space_group": "P4/mmm", "property": "phonon-limited electrical resistivity", "method": {"name": "Harmonic phonons and their coupling to the electrons by linear response in PBEsol, with spin–orbit coupling, and then the Boltzmann equation, whose result our own script scales to the converged plasma energy", "program": "dft", "known_error": "In our tests on 16 heavy metals it gave 0.6 to 1.3 times the measured resistivities, and typically 0.85 times."}, "notes": ["Its metals are perfectly ordered here, and a real alloy of them may not be. The resistivity is the ordered model's. Scattering by disorder is left out, and can far outweigh the phonons', so the disordered alloy's may be many times higher.", "The mesh of phonons stands for a supercell 12 Å wide. The electrons' smearing of 0.4 eV, with which the phonons were calculated, can hide a weak charge-density wave. For the sums over the Fermi surface, the phonons and their coupling were interpolated onto a much denser mesh.", "The resistivity that is given without an axis is the inverse of the conductivity's mean over directions, the mean free path is a mean too, and the plasma energy a root mean square.", "In our tests on 19 superconductors, which were without spin–orbit coupling, λ in PBEsol missed the value inferred from experiment by a factor of 1.4 on average.", "It's in PBEsol since we don't run r²SCAN's linear response with spin–orbit coupling."], "caution": "Some of these results are doubtful; see the notes after them.", "structure": {"cell": {"a": 3.022, "c": 9.089}, "sites": [["Ti", "1a", 0, 0, 0], ["Ti", "2g", 0, 0, 0.3136], ["Mn", "2h", 0.5, 0.5, 0.1673], ["Pt", "1d", 0.5, 0.5, 0.5]], "relaxed_in": "r²SCAN", "starting_structure": "a calculated one from the Open Quantum Materials Database"}, "values": {"resistivity_300K_microohm_cm": 23, "resistivity_by_axis_300K_microohm_cm": {"a": 20, "c": 32}, "resistivity_rise_300K_percent_per_K": 0.38, "resistivity_77K_microohm_cm": 3.0, "resistivity_of_8nm_wire_along_best_of_three_axes_300K_microohm_cm": 36, "current_weighted_mean_free_path_300K_nm": 11, "drude_lifetime_300K_fs": 21, "electronic_thermal_conductivity_by_wiedemann_franz_300K_W_per_m_K": 32, "plasma_energy_eV": 3.1, "plasma_energy_by_axis_eV": {"a": 3.3, "c": 2.8}, "root_mean_square_fermi_speed_1e6_m_per_s": 0.33, "states_of_both_spins_at_fermi_level_per_eV_per_atom": 0.46, "electron_phonon_coupling_lambda": 0.29, "transport_electron_phonon_coupling": 0.23, "phonon_energy_below_which_half_of_the_transport_coupling_lies_meV": 25, "phonon_energy_below_which_half_of_the_resistivity_at_77K_lies_meV": 12}, "ground_state": {"method": "r²SCAN", "program": "dft", "energy_above_hull_meV_per_atom": 15, "magnetic_order": "none"}, "notes_on_the_results": {"notes": ["A separate calculation in r²SCAN, without spin–orbit coupling, gave 12 μΩ cm at 300 K, so either value may be well off.", "The values aren't for the structure given, but for the one to which it relaxes again in PBEsol without spin–orbit coupling, where its volume is 2.3% smaller.", "In μΩ cm, the resistivity is 1207 times the transport coupling, λ_tr, over the square of the plasma energy in eV, times 0.93 for how fully 300 K excites the phonons, and times 0.90 for the rest: the current favours the states that scatter least, and the bands change within kT of the Fermi level. The rise with temperature and the value at 77 K are by Ziman's formula, which at 77 K lay 10 to 80% above the full Boltzmann equation in our tests.", "The wire is a square one along a, the best of three directions at right angles, whose walls scatter every electron diffusely. Wires in other directions may differ: in our two tests on cubic metals, they gave up to 7% more in NiAl, and about twice as much in ReO₃.", "The mean free path isn't scaled to the converged plasma energy, and its convergence with the mesh for the Fermi surface wasn't checked. With an eighth of the points on the mesh for the Fermi surface, the resistivity comes out 5% higher, and changes by up to 6% along single directions, and the wire's differs by 4%. That is usually mostly the coarser mesh's own error, and no error bar. The full mesh's density of states is within 3% of the converged one. The phonons' own mesh wasn't refined. At q = (0, 0, 0.5), q = (0.5, 0, 0.5) and q = (0.5, 0.5, 0.5) in the reciprocal axes of the cell that is given, where a distortion would double the primitive cell, the phonons are merely interpolated, so an instability there could be missed."]}, "run_times": {"this_property": ["PBEsol single point, 2 runs (6 atoms): 12 s (128 k-points) and 17 s (1,024 k-points) on 4 vCPUs (Intel Xeon).", "PBEsol relaxation, 2 runs (6 atoms): 8 s (432 k-points, 6 steps) and 19 s (1,024 k-points, 5 steps) on 4 vCPUs (Intel Xeon).", "PBEsol+SOC DFPT electron–phonon coupling with its ground state, Boltzmann resistivity and Eliashberg equations (6 atoms, 432 k-points, 16-point q-mesh, 8,192-point fine k- and q-mesh): 75 min on 60 vCPUs (Intel Xeon).", "Together these used 75 vCPU-hours."]}}